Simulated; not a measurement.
{"material": "amorphous La₀.₆Y₀.₄O₀.₉₁N₀.₃₉ on GaN", "family": "amorphous insulators on GaN and silicon carbide", "design": {"channel": "GaN", "host": "La", "guest": "Y", "share": 0.4, "nitrogen": 0.3}, "what": "one periodic stack of partly crystallised La₀.₆Y₀.₄O₀.₉₁N₀.₃₉ and GaN(0001), with two interfaces", "formula": "Ga120La26Y17H18N139O45", "method": "Quenched from the melt with the learned potential PET-MAD, and partly relaxed in r²SCAN with the channel's inner planes held. The barriers use this stack's line-up, HSE06 edges for the channel, and dielectric-dependent PBE0 edges for the vibrating glass. The channel is two mirrored halves, whose backs are capped with hydrogen and face each other across a gap.", "check_against_measurements": {"summary": "Barriers for holes were compared with 18 photoemission values from three groups, mostly of simple oxides on GaN. A change of insulator within one group's values was 0.63 eV off, against 1.03 eV for predicting no change, but among the metal oxides alone it was hardly better than predicting no change. Barriers for electrons failed the same check (1.6 eV off, no better than no change), and oxynitrides, the interface's own dipole and the other properties are unchecked.", "properties": {"barrier for holes": {"bar": "missed, with an error in a change of 0.63 eV, where 0.5 was allowed and predicting no change gives 1.03", "least_change_taken_as_resolved": "0.65 eV"}}, "failed": {"barrier for electrons": "an error in a change of 1.63 eV, against a bar of 0.50 and 1.60 for predicting no change"}}, "known_limit": "Against 12 measured cases on GaN and SiC, ten of this method's conduction edges were within about 0.8 eV, as often high as low. MgO's was about 3 eV too low, and that of an oxide of Al and Ti 1.5 eV too high. So a change in the barrier for electrons between insulators was no better than predicting none.", "caveats": ["By our own rule, a cell is partly crystallised if its cations' strongest Bragg peak is over half a perfect crystal's. Glassy ones have 0.15 to 0.4 of it, and some lie between.", "The hybrid's gaps of these glasses can miss those of real films by about 2 eV either way. Silica's is 9.9 eV against a measured 8.9 (Afanas'ev and Stesmans, 2000), and MgO's barriers on GaN are 2.3 eV for holes and 0.1 for electrons, against a measured 1.2 and 2.8 (Supardan and colleagues, 2019)."], "against_photoemission": "This very pair wasn't compared. In the check's La₂O₃ on GaN, the barrier for holes is 0.97 eV below one group's measured value. Nitrogen moves the valence edge, and this design may miss by another amount.", "quench_ps": 13.8, "partly_crystallised": true, "strongest_bragg_peak_of_the_cations": 0.619, "barriers_ev": {"electrons": 0.644, "holes": -0.7}, "r2scan_gap_at_one_k_point_ev": 1.15, "largest_force_left_ev_angstrom": 0.536, "structure_from_learned_potential": {"lattice_angstrom": [[9.567, 5.524, 0.0], [-9.567, 5.524, 0.0], [0.0, 0.0, 48.735]], "sites_fractional": [["Ga", 0.0071, 0.5062, 0.5763], ["Ga", 0.1668, 0.8329, 0.5677], ["Ga", 0.001, 0.9972, 0.5753], ["Ga", 0.1702, 0.3338, 0.5784], ["Ga", 0.3425, 0.6712, 0.5783], ["Ga", 0.3402, 0.1756, 0.5779], ["Ga", 0.524, 0.5046, 0.5756], ["Ga", 0.6698, 0.8343, 0.5745], ["Ga", 0.4975, 0.0047, 0.5763], ["Ga", 0.6708, 0.3527, 0.575], ["Ga", 0.8178, 0.6471, 0.573], ["Ga", 0.8361, 0.1679, 0.5783], ["N", 0.1759, 0.6692, 0.5626], ["N", 0.3312, 0.0045, 0.5626], ["N", 0.1691, 0.1671, 0.564], ["N", 0.344, 0.5013, 0.5661], ["N", 0.5026, 0.8389, 0.5632], ["N", 0.4994, 0.3315, 0.5605], ["N", 0.6698, 0.6742, 0.5592], ["N", 0.8368, 0.0042, 0.5629], ["N", 0.6695, 0.1752, 0.5656], ["N", 0.8443, 0.4991, 0.56], ["N", 0.9933, 0.8237, 0.5631], ["N", 0.0045, 0.3358, 0.5645], ["Ga", 0.1677, 0.6643, 0.5217], ["Ga", 0.3355, 0.0033, 0.5217], ["Ga", 0.1679, 0.1677, 0.5233], ["Ga", 0.3354, 0.4999, 0.5238], ["Ga", 0.4999, 0.8335, 0.5229], ["Ga", 0.4996, 0.333, 0.5215], ["Ga", 0.6663, 0.6675, 0.5206], ["Ga", 0.8332, 0.001, 0.5226], ["Ga", 0.6678, 0.1685, 0.5236], ["Ga", 0.8347, 0.4992, 0.5211], ["Ga", 0.997, 0.8322, 0.5215], ["Ga", 0.0005, 0.3331, 0.5235], ["N", 0.0, 0.5, 0.5093], ["N", 0.1667, 0.8333, 0.5093], ["N", 0.0, 0.0, 0.5093], ["N", 0.1667, 0.3333, 0.5093], ["N", 0.3333, 0.6667, 0.5093], ["N", 0.3333, 0.1667, 0.5093], ["N", 0.5, 0.5, 0.5093], ["N", 0.6667, 0.8333, 0.5093], ["N", 0.5, 0.0, 0.5093], ["N", 0.6667, 0.3333, 0.5093], ["N", 0.8333, 0.6667, 0.5093], ["N", 0.8333, 0.1667, 0.5093], ["Ga", 0.0, 0.5, 0.4691], ["Ga", 0.1667, 0.8333, 0.4691], ["Ga", 0.0, 0.0, 0.4691], ["Ga", 0.1667, 0.3333, 0.4691], ["Ga", 0.3333, 0.6667, 0.4691], ["Ga", 0.3333, 0.1667, 0.4691], ["Ga", 0.5, 0.5, 0.4691], ["Ga", 0.6667, 0.8333, 0.4691], ["Ga", 0.5, 0.0, 0.4691], ["Ga", 0.6667, 0.3333, 0.4691], ["Ga", 0.8333, 0.6667, 0.4691], ["Ga", 0.8333, 0.1667, 0.4691], ["N", 0.1667, 0.6667, 0.456], ["N", 0.3333, 1.0, 0.456], ["N", 0.1667, 0.1667, 0.456], ["N", 0.3333, 0.5, 0.456], ["N", 0.5, 0.8333, 0.456], ["N", 0.5, 0.3333, 0.456], ["N", 0.6667, 0.6667, 0.456], ["N", 0.8333, 1.0, 0.456], ["N", 0.6667, 0.1667, 0.456], ["N", 0.8333, 0.5, 0.456], ["N", 0.0, 0.8333, 0.456], ["N", 1.0, 0.3333, 0.456], ["Ga", 0.1667, 0.6667, 0.4158], ["Ga", 0.3333, 1.0, 0.4158], ["Ga", 0.1667, 0.1667, 0.4158], ["Ga", 0.3333, 0.5, 0.4158], ["Ga", 0.5, 0.8333, 0.4158], ["Ga", 0.5, 0.3333, 0.4158], ["Ga", 0.6667, 0.6667, 0.4158], ["Ga", 0.8333, 1.0, 0.4158], ["Ga", 0.6667, 0.1667, 0.4158], ["Ga", 0.8333, 0.5, 0.4158], ["Ga", 0.0, 0.8333, 0.4158], ["Ga", 1.0, 0.3333, 0.4158], ["N", 0.0, 0.5, 0.4027], ["N", 0.1667, 0.8333, 0.4027], ["N", 0.0, 0.0, 0.4027], ["N", 0.1667, 0.3333, 0.4027], ["N", 0.3333, 0.6667, 0.4027], ["N", 0.3333, 0.1667, 0.4027], ["N", 0.5, 0.5, 0.4027], ["N", 0.6667, 0.8333, 0.4027], ["N", 0.5, 0.0, 0.4027], ["N", 0.6667, 0.3333, 0.4027], ["N", 0.8333, 0.6667, 0.4027], ["N", 0.8333, 0.1667, 0.4027], ["Ga", 0.0, 0.5, 0.3626], ["Ga", 0.1667, 0.8333, 0.3626], ["Ga", 0.0, 0.0, 0.3626], ["Ga", 0.1667, 0.3333, 0.3626], ["Ga", 0.3333, 0.6667, 0.3626], ["Ga", 0.3333, 0.1667, 0.3626], ["Ga", 0.5, 0.5, 0.3626], ["Ga", 0.6667, 0.8333, 0.3626], ["Ga", 0.5, 0.0, 0.3626], ["Ga", 0.6667, 0.3333, 0.3626], ["Ga", 0.8333, 0.6667, 0.3626], ["Ga", 0.8333, 0.1667, 0.3626], ["N", 0.1667, 0.6667, 0.3494], ["N", 0.3333, 1.0, 0.3494], ["N", 0.1667, 0.1667, 0.3494], ["N", 0.3333, 0.5, 0.3494], ["N", 0.5, 0.8333, 0.3494], ["N", 0.5, 0.3333, 0.3494], ["N", 0.6667, 0.6667, 0.3494], ["N", 0.8333, 1.0, 0.3494], ["N", 0.6667, 0.1667, 0.3494], ["N", 0.8333, 0.5, 0.3494], ["N", 0.0, 0.8333, 0.3494], ["N", 1.0, 0.3333, 0.3494], ["H", 0.3333, 1.0, 0.3285], ["H", 0.1667, 0.1667, 0.3285], ["H", 0.3333, 0.5, 0.3285], ["H", 0.5, 0.8333, 0.3285], ["H", 0.6667, 0.6667, 0.3285], ["H", 0.6667, 0.1667, 0.3285], ["H", 0.8333, 0.5, 0.3285], ["H", 0.0, 0.8333, 0.3285], ["H", 1.0, 0.3333, 0.3285], ["Ga", 0.9963, 0.4976, 0.0001], ["Ga", 0.1877, 0.8231, 0.9969], ["Ga", 0.9965, 0.9901, 0.0049], ["Ga", 0.1497, 0.3226, 0.9955], ["Ga", 0.346, 0.6621, 0.0009], ["Ga", 0.3329, 0.1638, 0.9961], ["Ga", 0.4998, 0.5104, 0.0004], ["Ga", 0.648, 0.8169, 0.0005], ["Ga", 0.5101, 0.0104, 0.0031], ["Ga", 0.6667, 0.3624, 0.0016], ["Ga", 0.8177, 0.6451, 0.998], ["Ga", 0.8077, 0.1527, 0.9972], ["N", 0.1724, 0.6574, 0.013], ["N", 0.3341, 0.9996, 0.0123], ["N", 0.1623, 0.1607, 0.0113], ["N", 0.3193, 0.4838, 0.0131], ["N", 0.499, 0.8409, 0.0153], ["N", 0.4882, 0.334, 0.0132], ["N", 0.6709, 0.6677, 0.0151], ["N", 0.8253, 0.9903, 0.011], ["N", 0.6641, 0.1849, 0.0137], ["N", 0.8398, 0.5037, 0.0161], ["N", 0.0019, 0.8209, 0.0065], ["N", 0.9836, 0.3204, 0.0109], ["Ga", 0.1676, 0.665, 0.053], ["Ga", 0.333, 0.0007, 0.0528], ["Ga", 0.1687, 0.1692, 0.0526], ["Ga", 0.3311, 0.4971, 0.053], ["Ga", 0.4993, 0.834, 0.0547], ["Ga", 0.4978, 0.3327, 0.0531], ["Ga", 0.6672, 0.6662, 0.0542], ["Ga", 0.8307, 0.9991, 0.0531], ["Ga", 0.6676, 0.1703, 0.0537], ["Ga", 0.8345, 0.5002, 0.0547], ["Ga", 0.0002, 0.8296, 0.0528], ["Ga", 0.9982, 0.3317, 0.0519], ["N", 0.0, 0.5, 0.0664], ["N", 0.1667, 0.8333, 0.0664], ["N", 0.0, 0.0, 0.0664], ["N", 0.1667, 0.3333, 0.0664], ["N", 0.3333, 0.6667, 0.0664], ["N", 0.3333, 0.1667, 0.0664], ["N", 0.5, 0.5, 0.0664], ["N", 0.6667, 0.8333, 0.0664], ["N", 0.5, 0.0, 0.0664], ["N", 0.6667, 0.3333, 0.0664], ["N", 0.8333, 0.6667, 0.0664], ["N", 0.8333, 0.1667, 0.0664], ["Ga", 0.0, 0.5, 0.1066], ["Ga", 0.1667, 0.8333, 0.1066], ["Ga", 0.0, 0.0, 0.1066], ["Ga", 0.1667, 0.3333, 0.1066], ["Ga", 0.3333, 0.6667, 0.1066], ["Ga", 0.3333, 0.1667, 0.1066], ["Ga", 0.5, 0.5, 0.1066], ["Ga", 0.6667, 0.8333, 0.1066], ["Ga", 0.5, 0.0, 0.1066], ["Ga", 0.6667, 0.3333, 0.1066], ["Ga", 0.8333, 0.6667, 0.1066], ["Ga", 0.8333, 0.1667, 0.1066], ["N", 0.1667, 0.6667, 0.1197], ["N", 0.3333, 1.0, 0.1197], ["N", 0.1667, 0.1667, 0.1197], ["N", 0.3333, 0.5, 0.1197], ["N", 0.5, 0.8333, 0.1197], ["N", 0.5, 0.3333, 0.1197], ["N", 0.6667, 0.6667, 0.1197], ["N", 0.8333, 1.0, 0.1197], ["N", 0.6667, 0.1667, 0.1197], ["N", 0.8333, 0.5, 0.1197], ["N", 0.0, 0.8333, 0.1197], ["N", 1.0, 0.3333, 0.1197], ["Ga", 0.1667, 0.6667, 0.1599], ["Ga", 0.3333, 1.0, 0.1599], ["Ga", 0.1667, 0.1667, 0.1599], ["Ga", 0.3333, 0.5, 0.1599], ["Ga", 0.5, 0.8333, 0.1599], ["Ga", 0.5, 0.3333, 0.1599], ["Ga", 0.6667, 0.6667, 0.1599], ["Ga", 0.8333, 1.0, 0.1599], ["Ga", 0.6667, 0.1667, 0.1599], ["Ga", 0.8333, 0.5, 0.1599], ["Ga", 0.0, 0.8333, 0.1599], ["Ga", 1.0, 0.3333, 0.1599], ["N", 0.0, 0.5, 0.173], ["N", 0.1667, 0.8333, 0.173], ["N", 0.0, 0.0, 0.173], ["N", 0.1667, 0.3333, 0.173], ["N", 0.3333, 0.6667, 0.173], ["N", 0.3333, 0.1667, 0.173], ["N", 0.5, 0.5, 0.173], ["N", 0.6667, 0.8333, 0.173], ["N", 0.5, 0.0, 0.173], ["N", 0.6667, 0.3333, 0.173], ["N", 0.8333, 0.6667, 0.173], ["N", 0.8333, 0.1667, 0.173], ["Ga", 0.0, 0.5, 0.2132], ["Ga", 0.1667, 0.8333, 0.2132], ["Ga", 0.0, 0.0, 0.2132], ["Ga", 0.1667, 0.3333, 0.2132], ["Ga", 0.3333, 0.6667, 0.2132], ["Ga", 0.3333, 0.1667, 0.2132], ["Ga", 0.5, 0.5, 0.2132], ["Ga", 0.6667, 0.8333, 0.2132], ["Ga", 0.5, 0.0, 0.2132], ["Ga", 0.6667, 0.3333, 0.2132], ["Ga", 0.8333, 0.6667, 0.2132], ["Ga", 0.8333, 0.1667, 0.2132], ["N", 0.1667, 0.6667, 0.2263], ["N", 0.3333, 1.0, 0.2263], ["N", 0.1667, 0.1667, 0.2263], ["N", 0.3333, 0.5, 0.2263], ["N", 0.5, 0.8333, 0.2263], ["N", 0.5, 0.3333, 0.2263], ["N", 0.6667, 0.6667, 0.2263], ["N", 0.8333, 1.0, 0.2263], ["N", 0.6667, 0.1667, 0.2263], ["N", 0.8333, 0.5, 0.2263], ["N", 0.0, 0.8333, 0.2263], ["N", 1.0, 0.3333, 0.2263], ["H", 0.3333, 1.0, 0.2472], ["H", 0.1667, 0.1667, 0.2472], ["H", 0.3333, 0.5, 0.2472], ["H", 0.5, 0.8333, 0.2472], ["H", 0.6667, 0.6667, 0.2472], ["H", 0.6667, 0.1667, 0.2472], ["H", 0.8333, 0.5, 0.2472], ["H", 0.0, 0.8333, 0.2472], ["H", 1.0, 0.3333, 0.2472], ["O", 0.9799, 0.4555, 0.7528], ["N", 0.8865, 0.3305, 0.9214], ["O", 0.06, 0.6799, 0.9118], ["O", 0.4594, 0.0032, 0.9199], ["La", 0.6717, 0.6051, 0.7071], ["La", 0.8266, 0.3225, 0.8747], ["N", 0.6578, 0.7747, 0.7823], ["La", 0.8978, 0.8724, 0.768], ["La", 0.4871, 0.9822, 0.873], ["O", 0.5815, 0.5758, 0.8581], ["O", 0.579, 0.2199, 0.8569], ["La", 0.5989, 0.3948, 0.6455], ["O", 0.299, 0.2937, 0.8578], ["Y", 0.6101, 0.9557, 0.7637], ["O", 0.8869, 0.5341, 0.8448], ["O", 0.156, 0.3226, 0.6172], ["O", 0.137, 0.5016, 0.6649], ["O", 0.602, 0.1893, 0.6609], ["Y", 0.5122, 0.37, 0.8758], ["O", 0.3859, 0.214, 0.6145], ["La", 0.8462, 0.0411, 0.7035], ["N", 0.6763, 0.0565, 0.9649], ["O", 0.8818, 0.6429, 0.7771], ["Y", 0.0148, 0.1231, 0.6394], ["O", 0.1218, 0.897, 0.7532], ["O", 0.2801, 0.8156, 0.9634], ["O", 0.4661, 0.991, 0.6133], ["N", 0.7634, 0.0599, 0.8778], ["O", 0.6192, 0.4052, 0.7989], ["Y", 0.566, 0.5914, 0.9375], ["O", 0.8185, 0.9486, 0.6588], ["La", 0.1117, 0.051, 0.8637], ["O", 0.8554, 0.2584, 0.6928], ["O", 0.8875, 0.855, 0.8487], ["La", 0.8273, 0.7606, 0.6359], ["N", 0.1299, 0.6981, 0.7139], ["O", 0.6322, 0.6163, 0.6612], ["O", 0.3327, 0.6675, 0.6162], ["N", 0.1184, 0.3131, 0.9567], ["N", 0.8435, 0.2624, 0.8073], ["La", 0.4408, 0.5757, 0.7666], ["Y", 0.3671, 0.7575, 0.8099], ["Y", 0.109, 0.6936, 0.7625], ["O", 0.8631, 0.8279, 0.7178], ["N", 0.6805, 0.514, 0.6016], ["Y", 0.2463, 0.2481, 0.9337], ["N", 0.0364, 0.1214, 0.8055], ["Y", 0.5901, 0.1939, 0.8116], ["N", 0.3534, 0.1032, 0.7066], ["O", 0.0096, 0.541, 0.6134], ["O", 0.3929, 0.3489, 0.6668], ["O", 0.6027, 0.9722, 0.7159], ["La", 0.7587, 0.6169, 0.821], ["O", 0.3656, 0.749, 0.8564], ["O", 0.667, 0.8041, 0.6117], ["La", 0.8764, 0.1254, 0.9279], ["O", 0.0874, 0.1456, 0.6842], ["Y", 0.942, 0.4836, 0.7061], ["La", 0.1148, 0.5016, 0.9319], ["N", 0.2629, 0.2813, 0.7548], ["La", 0.1002, 0.8851, 0.7028], ["La", 0.1127, 0.7044, 0.8642], ["O", 0.3843, 0.8374, 0.6643], ["La", 0.5994, 0.9317, 0.639], ["Y", 0.0352, 0.4636, 0.8214], ["La", 0.0223, 0.26, 0.7687], ["La", 0.8111, 0.0457, 0.8261], ["O", 0.5934, 0.1618, 0.7599], ["O", 0.5629, 0.9762, 0.812], ["La", 0.8977, 0.3559, 0.6451], ["O", 0.848, 0.0542, 0.752], ["N", 0.7162, 0.4221, 0.7208], ["La", 0.3544, 0.056, 0.6492], ["O", 0.0787, 0.0728, 0.9111], ["O", 0.0029, 0.9705, 0.6127], ["Y", 0.2879, 0.2694, 0.7063], ["O", 0.9904, 0.5458, 0.9641], ["O", 0.6669, 0.3826, 0.9071], ["N", 0.0963, 0.4689, 0.8666], ["N", 0.2847, 0.5096, 0.8117], ["La", 0.7183, 0.7996, 0.8825], ["O", 0.5366, 0.7537, 0.9146], ["Y", 0.6058, 0.1834, 0.7077], ["La", 0.2076, 0.9218, 0.9264], ["Y", 0.3164, 0.518, 0.8583], ["La", 0.3271, 0.4922, 0.6449], ["Y", 0.8472, 0.5527, 0.9313], ["O", 0.1229, 0.8571, 0.6537], ["La", 0.3688, 0.7519, 0.7102], ["O", 0.4132, 0.4231, 0.9116], ["O", 0.3658, 0.1175, 0.8048], ["O", 0.1473, 0.6923, 0.8093], ["Y", 0.7632, 0.4105, 0.7649], ["Y", 0.4919, 0.8566, 0.9473], ["O", 0.8502, 0.5175, 0.6646], ["La", 0.34, 0.0934, 0.7581], ["O", 0.4477, 0.5753, 0.7177], ["N", 0.4958, 0.6742, 0.9735], ["N", 0.6859, 0.4962, 0.9689], ["N", 0.3507, 0.1537, 0.9573], ["La", 0.5858, 0.218, 0.9426], ["N", 0.376, 0.7648, 0.7612], ["O", 0.7726, 0.6977, 0.9187], ["La", 0.2805, 0.2724, 0.8078], ["N", 0.2388, 0.946, 0.8783], ["O", 0.8367, 0.1523, 0.6171], ["Y", 0.1753, 0.6939, 0.6433]]}, "structure_after_r2scan": {"lattice_angstrom": [[9.567, 5.524, 0.0], [-9.567, 5.524, 0.0], [0.0, 0.0, 48.735]], "sites_fractional": [["Ga", 0.0091, 0.5063, 0.5779], ["Ga", 0.168, 0.8315, 0.5691], ["Ga", 0.0017, 0.999, 0.5762], ["Ga", 0.1721, 0.3335, 0.578], ["Ga", 0.3488, 0.6694, 0.5768], ["Ga", 0.3385, 0.1728, 0.5779], ["Ga", 0.5232, 0.5044, 0.5749], ["Ga", 0.6757, 0.8353, 0.5729], ["Ga", 0.5048, 0.0046, 0.5775], ["Ga", 0.6715, 0.3531, 0.5755], ["Ga", 0.8172, 0.6456, 0.5741], ["Ga", 0.8401, 0.1724, 0.5784], ["N", 0.1783, 0.6686, 0.5631], ["N", 0.335, 0.0023, 0.5636], ["N", 0.1699, 0.1658, 0.5636], ["N", 0.3444, 0.4987, 0.5643], ["N", 0.5077, 0.8404, 0.5625], ["N", 0.499, 0.3295, 0.5607], ["N", 0.6714, 0.6713, 0.5586], ["N", 0.8403, 0.0082, 0.5624], ["N", 0.6717, 0.1767, 0.5654], ["N", 0.8466, 0.4997, 0.5605], ["N", 0.9945, 0.8241, 0.5639], ["N", 0.0078, 0.3386, 0.5641], ["Ga", 0.1676, 0.6641, 0.5223], ["Ga", 0.336, 0.0031, 0.5225], ["Ga", 0.1678, 0.1676, 0.5234], ["Ga", 0.3348, 0.499, 0.5235], ["Ga", 0.5006, 0.8343, 0.5228], ["Ga", 0.4996, 0.3327, 0.5218], ["Ga", 0.6664, 0.6668, 0.5204], ["Ga", 0.8344, 0.0021, 0.5227], ["Ga", 0.6683, 0.1689, 0.524], ["Ga", 0.8352, 0.4994, 0.5216], ["Ga", 0.9969, 0.8319, 0.5223], ["Ga", 0.0009, 0.3339, 0.5238], ["N", 0.0, 0.5, 0.5093], ["N", 0.1667, 0.8333, 0.5093], ["N", 0.0, 0.0, 0.5093], ["N", 0.1667, 0.3333, 0.5093], ["N", 0.3333, 0.6667, 0.5093], ["N", 0.3333, 0.1667, 0.5093], ["N", 0.5, 0.5, 0.5093], ["N", 0.6667, 0.8333, 0.5093], ["N", 0.5, 0.0, 0.5093], ["N", 0.6667, 0.3333, 0.5093], ["N", 0.8333, 0.6667, 0.5093], ["N", 0.8333, 0.1667, 0.5093], ["Ga", 0.0, 0.5, 0.4691], ["Ga", 0.1667, 0.8333, 0.4691], ["Ga", 0.0, 0.0, 0.4691], ["Ga", 0.1667, 0.3333, 0.4691], ["Ga", 0.3333, 0.6667, 0.4691], ["Ga", 0.3333, 0.1667, 0.4691], ["Ga", 0.5, 0.5, 0.4691], ["Ga", 0.6667, 0.8333, 0.4691], ["Ga", 0.5, 0.0, 0.4691], ["Ga", 0.6667, 0.3333, 0.4691], ["Ga", 0.8333, 0.6667, 0.4691], ["Ga", 0.8333, 0.1667, 0.4691], ["N", 0.1667, 0.6667, 0.456], ["N", 0.3333, 1.0, 0.456], ["N", 0.1667, 0.1667, 0.456], ["N", 0.3333, 0.5, 0.456], ["N", 0.5, 0.8333, 0.456], ["N", 0.5, 0.3333, 0.456], ["N", 0.6667, 0.6667, 0.456], ["N", 0.8333, 1.0, 0.456], ["N", 0.6667, 0.1667, 0.456], ["N", 0.8333, 0.5, 0.456], ["N", 0.0, 0.8333, 0.456], ["N", 1.0, 0.3333, 0.456], ["Ga", 0.1667, 0.6667, 0.4158], ["Ga", 0.3333, 1.0, 0.4158], ["Ga", 0.1667, 0.1667, 0.4158], ["Ga", 0.3333, 0.5, 0.4158], ["Ga", 0.5, 0.8333, 0.4158], ["Ga", 0.5, 0.3333, 0.4158], ["Ga", 0.6667, 0.6667, 0.4158], ["Ga", 0.8333, 1.0, 0.4158], ["Ga", 0.6667, 0.1667, 0.4158], ["Ga", 0.8333, 0.5, 0.4158], ["Ga", 0.0, 0.8333, 0.4158], ["Ga", 1.0, 0.3333, 0.4158], ["N", 0.0, 0.5, 0.4027], ["N", 0.1667, 0.8333, 0.4027], ["N", 0.0, 0.0, 0.4027], ["N", 0.1667, 0.3333, 0.4027], ["N", 0.3333, 0.6667, 0.4027], ["N", 0.3333, 0.1667, 0.4027], ["N", 0.5, 0.5, 0.4027], ["N", 0.6667, 0.8333, 0.4027], ["N", 0.5, 0.0, 0.4027], ["N", 0.6667, 0.3333, 0.4027], ["N", 0.8333, 0.6667, 0.4027], ["N", 0.8333, 0.1667, 0.4027], ["Ga", 0.0, 0.5, 0.3626], ["Ga", 0.1667, 0.8333, 0.3626], ["Ga", 0.0, 0.0, 0.3626], ["Ga", 0.1667, 0.3333, 0.3626], ["Ga", 0.3333, 0.6667, 0.3626], ["Ga", 0.3333, 0.1667, 0.3626], ["Ga", 0.5, 0.5, 0.3626], ["Ga", 0.6667, 0.8333, 0.3626], ["Ga", 0.5, 0.0, 0.3626], ["Ga", 0.6667, 0.3333, 0.3626], ["Ga", 0.8333, 0.6667, 0.3626], ["Ga", 0.8333, 0.1667, 0.3626], ["N", 0.1667, 0.6667, 0.3494], ["N", 0.3333, 1.0, 0.3494], ["N", 0.1667, 0.1667, 0.3494], ["N", 0.3333, 0.5, 0.3494], ["N", 0.5, 0.8333, 0.3494], ["N", 0.5, 0.3333, 0.3494], ["N", 0.6667, 0.6667, 0.3494], ["N", 0.8333, 1.0, 0.3494], ["N", 0.6667, 0.1667, 0.3494], ["N", 0.8333, 0.5, 0.3494], ["N", 0.0, 0.8333, 0.3494], ["N", 1.0, 0.3333, 0.3494], ["H", 0.3333, 1.0, 0.3285], ["H", 0.1667, 0.1667, 0.3285], ["H", 0.3333, 0.5, 0.3285], ["H", 0.5, 0.8333, 0.3285], ["H", 0.6667, 0.6667, 0.3285], ["H", 0.6667, 0.1667, 0.3285], ["H", 0.8333, 0.5, 0.3285], ["H", 0.0, 0.8333, 0.3285], ["H", 1.0, 0.3333, 0.3285], ["Ga", 0.9964, 0.5002, 0.9996], ["Ga", 0.1884, 0.8251, 0.9968], ["Ga", 0.9966, 0.9934, 0.0052], ["Ga", 0.1549, 0.3306, 0.9957], ["Ga", 0.349, 0.6633, 0.0007], ["Ga", 0.3321, 0.1649, 0.996], ["Ga", 0.5073, 0.5099, 0.9992], ["Ga", 0.6455, 0.818, 0.9999], ["Ga", 0.5148, 0.0129, 0.0012], ["Ga", 0.6664, 0.3618, 0.0022], ["Ga", 0.8172, 0.648, 0.9986], ["Ga", 0.8068, 0.1552, 0.9972], ["N", 0.1737, 0.6584, 0.0127], ["N", 0.337, 0.0012, 0.0118], ["N", 0.1626, 0.1638, 0.0115], ["N", 0.3265, 0.4876, 0.0131], ["N", 0.4989, 0.8425, 0.0156], ["N", 0.4883, 0.3326, 0.0136], ["N", 0.6707, 0.6709, 0.0152], ["N", 0.8247, 0.9922, 0.0106], ["N", 0.6656, 0.1872, 0.0143], ["N", 0.84, 0.5057, 0.0161], ["N", 0.0027, 0.8241, 0.0072], ["N", 0.9849, 0.3235, 0.0108], ["Ga", 0.1678, 0.6651, 0.0526], ["Ga", 0.3342, 0.001, 0.0521], ["Ga", 0.1693, 0.1697, 0.0524], ["Ga", 0.3321, 0.4975, 0.0527], ["Ga", 0.4992, 0.8342, 0.0544], ["Ga", 0.4975, 0.3328, 0.0531], ["Ga", 0.6668, 0.6667, 0.0541], ["Ga", 0.8303, 0.9991, 0.0528], ["Ga", 0.6669, 0.1699, 0.0537], ["Ga", 0.8344, 0.5001, 0.0546], ["Ga", 0.0003, 0.8294, 0.0525], ["Ga", 0.998, 0.332, 0.0515], ["N", 0.0, 0.5, 0.0664], ["N", 0.1667, 0.8333, 0.0664], ["N", 0.0, 0.0, 0.0664], ["N", 0.1667, 0.3333, 0.0664], ["N", 0.3333, 0.6667, 0.0664], ["N", 0.3333, 0.1667, 0.0664], ["N", 0.5, 0.5, 0.0664], ["N", 0.6667, 0.8333, 0.0664], ["N", 0.5, 0.0, 0.0664], ["N", 0.6667, 0.3333, 0.0664], ["N", 0.8333, 0.6667, 0.0664], ["N", 0.8333, 0.1667, 0.0664], ["Ga", 0.0, 0.5, 0.1066], ["Ga", 0.1667, 0.8333, 0.1066], ["Ga", 0.0, 0.0, 0.1066], ["Ga", 0.1667, 0.3333, 0.1066], ["Ga", 0.3333, 0.6667, 0.1066], ["Ga", 0.3333, 0.1667, 0.1066], ["Ga", 0.5, 0.5, 0.1066], ["Ga", 0.6667, 0.8333, 0.1066], ["Ga", 0.5, 0.0, 0.1066], ["Ga", 0.6667, 0.3333, 0.1066], ["Ga", 0.8333, 0.6667, 0.1066], ["Ga", 0.8333, 0.1667, 0.1066], ["N", 0.1667, 0.6667, 0.1197], ["N", 0.3333, 1.0, 0.1197], ["N", 0.1667, 0.1667, 0.1197], ["N", 0.3333, 0.5, 0.1197], ["N", 0.5, 0.8333, 0.1197], ["N", 0.5, 0.3333, 0.1197], ["N", 0.6667, 0.6667, 0.1197], ["N", 0.8333, 1.0, 0.1197], ["N", 0.6667, 0.1667, 0.1197], ["N", 0.8333, 0.5, 0.1197], ["N", 0.0, 0.8333, 0.1197], ["N", 1.0, 0.3333, 0.1197], ["Ga", 0.1667, 0.6667, 0.1599], ["Ga", 0.3333, 1.0, 0.1599], ["Ga", 0.1667, 0.1667, 0.1599], ["Ga", 0.3333, 0.5, 0.1599], ["Ga", 0.5, 0.8333, 0.1599], ["Ga", 0.5, 0.3333, 0.1599], ["Ga", 0.6667, 0.6667, 0.1599], ["Ga", 0.8333, 1.0, 0.1599], ["Ga", 0.6667, 0.1667, 0.1599], ["Ga", 0.8333, 0.5, 0.1599], ["Ga", 0.0, 0.8333, 0.1599], ["Ga", 1.0, 0.3333, 0.1599], ["N", 0.0, 0.5, 0.173], ["N", 0.1667, 0.8333, 0.173], ["N", 0.0, 0.0, 0.173], ["N", 0.1667, 0.3333, 0.173], ["N", 0.3333, 0.6667, 0.173], ["N", 0.3333, 0.1667, 0.173], ["N", 0.5, 0.5, 0.173], ["N", 0.6667, 0.8333, 0.173], ["N", 0.5, 0.0, 0.173], ["N", 0.6667, 0.3333, 0.173], ["N", 0.8333, 0.6667, 0.173], ["N", 0.8333, 0.1667, 0.173], ["Ga", 0.0, 0.5, 0.2132], ["Ga", 0.1667, 0.8333, 0.2132], ["Ga", 0.0, 0.0, 0.2132], ["Ga", 0.1667, 0.3333, 0.2132], ["Ga", 0.3333, 0.6667, 0.2132], ["Ga", 0.3333, 0.1667, 0.2132], ["Ga", 0.5, 0.5, 0.2132], ["Ga", 0.6667, 0.8333, 0.2132], ["Ga", 0.5, 0.0, 0.2132], ["Ga", 0.6667, 0.3333, 0.2132], ["Ga", 0.8333, 0.6667, 0.2132], ["Ga", 0.8333, 0.1667, 0.2132], ["N", 0.1667, 0.6667, 0.2263], ["N", 0.3333, 1.0, 0.2263], ["N", 0.1667, 0.1667, 0.2263], ["N", 0.3333, 0.5, 0.2263], ["N", 0.5, 0.8333, 0.2263], ["N", 0.5, 0.3333, 0.2263], ["N", 0.6667, 0.6667, 0.2263], ["N", 0.8333, 1.0, 0.2263], ["N", 0.6667, 0.1667, 0.2263], ["N", 0.8333, 0.5, 0.2263], ["N", 0.0, 0.8333, 0.2263], ["N", 1.0, 0.3333, 0.2263], ["H", 0.3333, 1.0, 0.2472], ["H", 0.1667, 0.1667, 0.2472], ["H", 0.3333, 0.5, 0.2472], ["H", 0.5, 0.8333, 0.2472], ["H", 0.6667, 0.6667, 0.2472], ["H", 0.6667, 0.1667, 0.2472], ["H", 0.8333, 0.5, 0.2472], ["H", 0.0, 0.8333, 0.2472], ["H", 1.0, 0.3333, 0.2472], ["O", 0.9637, 0.4634, 0.7527], ["N", 0.8669, 0.3237, 0.9217], ["O", 0.0433, 0.6844, 0.9115], ["O", 0.4533, 0.0064, 0.9196], ["La", 0.6553, 0.6178, 0.7069], ["La", 0.8143, 0.3299, 0.8745], ["N", 0.6472, 0.7878, 0.7835], ["La", 0.8852, 0.8879, 0.7679], ["La", 0.466, 0.9851, 0.872], ["O", 0.5811, 0.5876, 0.8579], ["O", 0.5652, 0.2258, 0.8572], ["La", 0.5416, 0.4023, 0.6437], ["O", 0.2891, 0.3071, 0.8572], ["Y", 0.5937, 0.967, 0.764], ["O", 0.8671, 0.532, 0.8438], ["O", 0.1632, 0.3226, 0.616], ["O", 0.0685, 0.466, 0.6691], ["O", 0.581, 0.2284, 0.6608], ["Y", 0.5016, 0.3796, 0.875], ["O", 0.3744, 0.1972, 0.615], ["La", 0.8203, 0.0453, 0.703], ["N", 0.6581, 0.0533, 0.9668], ["O", 0.8677, 0.6509, 0.7761], ["Y", 0.0033, 0.1314, 0.6398], ["O", 0.1073, 0.9048, 0.7528], ["O", 0.2721, 0.8184, 0.9628], ["O", 0.4939, 0.993, 0.615], ["N", 0.7654, 0.0612, 0.8783], ["O", 0.6055, 0.4149, 0.7985], ["Y", 0.5553, 0.5941, 0.9367], ["O", 0.8048, 0.9536, 0.6582], ["La", 0.1013, 0.0596, 0.8642], ["O", 0.81, 0.2545, 0.6916], ["O", 0.9072, 0.8345, 0.8535], ["La", 0.8396, 0.7663, 0.6383], ["N", 0.1105, 0.7056, 0.7103], ["O", 0.6263, 0.6418, 0.6605], ["O", 0.3697, 0.6664, 0.6139], ["N", 0.135, 0.3397, 0.9574], ["N", 0.8252, 0.2675, 0.8092], ["La", 0.4302, 0.5899, 0.7682], ["Y", 0.3454, 0.7669, 0.8101], ["Y", 0.0897, 0.7008, 0.7619], ["O", 0.8458, 0.8415, 0.7178], ["N", 0.6785, 0.5097, 0.6019], ["Y", 0.2386, 0.2545, 0.9332], ["N", 0.0167, 0.1204, 0.8051], ["Y", 0.5761, 0.2054, 0.8118], ["N", 0.3347, 0.1108, 0.706], ["O", 0.0104, 0.5406, 0.6149], ["O", 0.3643, 0.3867, 0.6693], ["O", 0.5777, 0.9804, 0.7157], ["La", 0.7494, 0.626, 0.8201], ["O", 0.3413, 0.7555, 0.8562], ["O", 0.6872, 0.8013, 0.6089], ["La", 0.8561, 0.1152, 0.9245], ["O", 0.0633, 0.1478, 0.6857], ["Y", 0.9283, 0.4855, 0.7062], ["La", 0.0967, 0.4984, 0.9299], ["N", 0.2415, 0.2859, 0.7545], ["La", 0.0841, 0.9033, 0.7034], ["La", 0.0824, 0.7166, 0.8635], ["O", 0.3396, 0.7935, 0.6618], ["La", 0.5673, 0.858, 0.6382], ["Y", 0.0201, 0.4723, 0.821], ["La", 0.0106, 0.2675, 0.7684], ["La", 0.7938, 0.0564, 0.825], ["O", 0.5793, 0.1742, 0.7599], ["O", 0.543, 0.985, 0.8122], ["La", 0.8307, 0.3404, 0.6456], ["O", 0.8284, 0.0652, 0.7518], ["N", 0.6998, 0.4342, 0.7201], ["La", 0.3553, 0.0333, 0.6477], ["O", 0.065, 0.0786, 0.9118], ["O", 0.0012, 0.981, 0.6132], ["Y", 0.2646, 0.2739, 0.7066], ["O", 0.9808, 0.5493, 0.9641], ["O", 0.6557, 0.3961, 0.9075], ["N", 0.0781, 0.4753, 0.8668], ["N", 0.2641, 0.519, 0.8122], ["La", 0.7203, 0.8019, 0.8824], ["O", 0.5326, 0.758, 0.914], ["Y", 0.5875, 0.1993, 0.7079], ["La", 0.1993, 0.9258, 0.9267], ["Y", 0.296, 0.527, 0.8585], ["La", 0.2681, 0.5004, 0.6473], ["Y", 0.8366, 0.5598, 0.9323], ["O", 0.1051, 0.8712, 0.6539], ["La", 0.3564, 0.7645, 0.7115], ["O", 0.402, 0.4281, 0.9106], ["O", 0.3513, 0.128, 0.8051], ["O", 0.1259, 0.6995, 0.8085], ["Y", 0.7467, 0.4206, 0.7642], ["Y", 0.481, 0.856, 0.9464], ["O", 0.8678, 0.5631, 0.6642], ["La", 0.3256, 0.1005, 0.7584], ["O", 0.4417, 0.6023, 0.7198], ["N", 0.4963, 0.6821, 0.9729], ["N", 0.6751, 0.4998, 0.9707], ["N", 0.3432, 0.1597, 0.957], ["La", 0.5788, 0.2208, 0.9415], ["N", 0.3598, 0.7757, 0.762], ["O", 0.7676, 0.7094, 0.9213], ["La", 0.2611, 0.278, 0.8079], ["N", 0.231, 0.9578, 0.8794], ["O", 0.8501, 0.1767, 0.6166], ["Y", 0.1025, 0.6731, 0.6531]]}, "definitions": "The barrier for holes is the channel's valence edge less the insulator's, and that for electrons is the insulator's conduction edge less the channel's. By our own rule, the glass's valence edge passes over one filled level for every 20 anions, which in oxides usually puts it 0.2 to 0.7 eV under the highest, and with nitrogen can put it further. Its conduction edge passes over up to as many empty levels that are spread over fewer than ten atoms.", "run_times": ["r²SCAN and HSE06 on the channel's crystal (4 atoms): 11 s on 16 vCPUs (Intel Xeon).", "melt, quench and vibrations of the glass with PET-MAD, 6 runs (92 atoms): 1,525 to 1,939 s each on 4 vCPUs (AMD EPYC).", "r²SCAN relaxation of the glass in the DFT code, 6 runs (92 atoms): 209 to 1,640 s each on 16 vCPUs (AMD EPYC, Intel Xeon).", "levels of the glass in the DFT code, once with HSE06 and twice with dielectric-dependent PBE0, 6 runs (92 atoms): 271 to 1,135 s each on 16 vCPUs (AMD EPYC, Intel Xeon).", "melt and quench of the insulator on the channel with PET-MAD, 10 runs (275 atoms): 902 to 1,723 s each on 16 vCPUs (AMD EPYC).", "r²SCAN relaxation of the stack in the DFT code, 10 runs (365 atoms): 651 to 1,930 s each on 16 vCPUs (AMD EPYC, Intel Xeon)."]}